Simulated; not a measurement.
{"formula": "TaCoSn", "space_group": "F-43m", "property": "point defect", "of": {"defect": "As on Sn's site"}, "method": {"name": "HSE06 supercell at one k-point, with the atoms held where r²SCAN left them after a search in PBEsol, and corrected for its size", "program": "VASP 6.6.1, with our DFT code for the band gap and the permittivities, and pydefect 0.10.1 for the correction"}, "notes": ["Charges from +1 to −1 were calculated, in a supercell of 48 atoms whose images lie 10.3 Å apart. There, at one mean-value k-point, away from Γ, VASP relaxed ten defect structures with PBEsol, and then, with r²SCAN, the best at each charge that the defect held. A relaxation stops, often at its first step in the second functional, once it is predicted to gain under 4 meV more in the first or 8 meV in the second, and that gain is counted. One that runs out of steps may have up to 50 meV left. The size correction (after Kumagai and Oba) uses a static permittivity of 29.", "Only the nearest neighbours are listed, so longer bonds may be left out.", "HSE06 may make the gap of a non-magnetic compound of Co far too wide, as it does pyrite's by over 1 eV, so levels may lie nearer one edge or both than is given.", "The remaining notes are on the crystal's structure and ground state.", "In an intermetallic compound, boride, carbide or silicide of a transition metal, the gap in r²SCAN can be too wide as well as too narrow."], "caution": "Some of these results are doubtful; see the notes after them.", "structure": {"cell": {"a": 5.919}, "sites": [["Ta", "4a", 0, 0, 0], ["Co", "4c", 0.25, 0.25, 0.25], ["Sn", "4b", 0.5, 0.5, 0.5]], "relaxed_in": "r²SCAN", "starting_structure": "a calculated one from the Materials Cloud three-dimensional crystals database, as copied in the data set Massive Atomic Diversity"}, "values": {"host_band_gap_eV": 1.52, "stable_charges": null, "transition_levels": [{"charges": "+1/0", "above_valence_band_eV": null, "below_conduction_band_eV": null}]}, "ground_state": {"method": "r²SCAN", "program": "our DFT code", "energy_above_hull_meV_per_atom": 0, "magnetic_order": "none"}, "notes_on_the_results": {"notes": ["VASP then ran HSE06 on two of the defect's structures and on the perfect cell, with the atoms held. Those are the states that were stable in r²SCAN or might become so, and the hybrid hasn't tested any other charge. The valence-band top is the perfect cell's highest level, moved by r²SCAN's step from its k-point to the true top, and the gap of 1.5 eV is HSE06's by our DFT code. These values leave out spin–orbit coupling, which narrows the ground state's gap by 0.02 eV.", "In a hybrid, at least one of this crystal's defects came out stable throughout the gap with its spin spread over many atoms. So the host's own atoms probably take moments in any cell that has spin, which then lies far too low beside those that were run without it. No charge or level here is settled.", "As the Fermi level rises through the gap, the defect's charge seems to go from +1 to 0. (+1/0) came out shallow: no deeper state of its electron was found, and a hydrogen-like model with a calculated band mass of 1.2 free-electron masses binds it by roughly 0.019 eV. No negative state was found to be stable in the gap.", "Counting from the valence-band top, the study from r²SCAN's energies, in the same gap, has (+1/0) shallow, about 0.019 eV from the conduction-band bottom by a hydrogen-like model.", "At a charge of +1, it has 4 Co at 2.46 Å and 6 Ta at 2.93 Å, where Sn had 4 Co at 2.56 Å and 6 Ta at 2.96 Å.", "In HSE06 some of the charge is in a band at a charge of 0, so that state is left out.", "This method can miss carriers that trap themselves on low-spin Co in its oxides, so it may miss one on Co here, and a shallow level may in truth be deep. At a charge of −1 the extra electrons spread widely from each of the search's usual starting structures that settled in PBEsol, whose conduction band lies too low. So four distorted starting structures were relaxed again at a k-point where that band lies 0.24 eV higher. None gave a settled structure with those electrons localised in the gap. A DX centre isn't ruled out.", "These further numbers aren't settled. A state at a charge of 0 isn't counted, since some of the charge is in a band. If it is counted, then by HSE06's own states, at +1 and 0, (+1/0) lies 0.12 eV below the conduction-band bottom. The energy of so spread an electron depends on the cell. At its one k-point, the perfect crystal's lowest empty level lies 0.22 eV above the conduction-band bottom, and the electron gains up to 0.16 eV by exchange with itself."], "on_the_method": {"known_error": "Twenty donors' levels were 0.13 eV from measured ones on average, but the eight deeper than 0.1 eV were 0.3 off and the worst 1.2."}}, "run_times": {"this_property": ["Our DFT code, r²SCAN single point (3 atoms, 6×6×6 k-mesh): 5 s on 4 vCPUs (Intel Xeon).", "Our DFT code, HSE06 single point with band energies (3 atoms, 7×7×7 k-mesh, bands at 4 k-points): 23 s on 16 vCPUs (Intel Xeon).", "Our DFT code, r²SCAN single point with band energies (3 atoms, 7×7×7 k-mesh, bands at 4 k-points): 5 s on 4 vCPUs (Intel Xeon).", "Our DFT code, r²SCAN DFPT Γ-point phonons, permittivity and Born charges with their ground state (3 atoms, 7×7×7 k-mesh, further k-points of its own for the field's response): 10 s on 4 vCPUs (Intel Xeon).", "pydefect, finite-size charge corrections, 10 runs: 2 to 3 s each on 4 vCPUs, summing to 23 s.", "Its runs, timed or not, include those on the perfect crystal, and the semilocal search for the defect's structures."]}}